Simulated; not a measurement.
{"formula": "K3NpSb3Se8", "space_group": "R-3m", "property": "Mössbauer parameters", "of": {"nucleus": "237Np"}, "method": {"name": "r²SCAN+rVV10", "program": "dft", "known_error": "In our tests its isomer shifts missed 6 measured ones by 6 mm/s on average, of a range of 92."}, "notes": ["The parameters are for atoms at rest. They are calculated with harder PAW data than usual. Velocities are for the γ ray of 59.54 keV. The coupling is eQVzz, for the ground level's tabulated quadrupole moment Q of +3886 mb (Stone, IAEA, INDC(NDS)-0833, 2021).", "The isomer shift is against NpAl₂, from the density at the nucleus by a straight line that is fitted to the measured shifts of 6 sites. So few sites, of which only one is in a metal, make the known error itself unsure. The one of Np(VI) was missed by 16 mm/s when it was left out of the fit. We haven't compared this nucleus's calculated couplings with measured ones.", "Spin–orbit coupling is left out, which can move the gradients at and beside Np and Sb. In our tests it moved some heavy elements' by next to nothing, and Bi's in Bi₂Se₃ by over half.", "The gradients are those of the magnetic state, whose order, uneven filling of the orbitals or slight distortion can give a site a gradient or an asymmetry that the structure's symmetry forbids.", "The remaining notes are on the crystal's structure and ground state.", "A partly filled 5f shell has several states in r²SCAN, and a calculation can end in one that is up to 0.1 eV per atom above the lowest, with another gap and another ranking of the magnetic orders.", "The ground state's moments on neptunium are the spins alone, without the orbital moments that spin–orbit coupling brings. The real moments on neptunium, and their order, may be quite different, or they may vanish.", "r²SCAN puts the filled 5f levels of neptunium too high and the empty ones too low, so the real gap may be much wider than r²SCAN's.", "The ground state leaves out spin–orbit coupling, which may narrow its gap.", "r²SCAN+rVV10 can choose the wrong magnetic order, or give one to a crystal that really has none."], "structure": {"cell": {"a": 8.308, "c": 23.092}, "sites": [["K", "9d", 0.5, 0, 0.5], ["Np", "3a", 0, 0, 0], ["Sb", "9e", 0.5, 0, 0], ["Se", "6c", 0, 0, 0.2633], ["Se", "18h", 0.164, 0.836, 0.0678]], "relaxed_in": "r²SCAN+rVV10", "starting_structure": "a calculated one from the Alexandria database"}, "values": {"sites": {"Np": {"isomer_shift_mm_per_s": -2, "quadrupole_coupling_mm_per_s": null}}}, "ground_state": {"method": "r²SCAN+rVV10", "program": "dft", "energy_above_hull_meV_per_atom": null, "magnetic_order": "antiferromagnetic"}, "notes_on_the_results": {"notes": ["At Np the calculation gives a quadrupole coupling eQVzz of +22.88 mm/s, from Vzz = +11.7 along c and η = 0.00, with Vzz in 10²¹ V/m².", "No quadrupole coupling is given as a value, since the f shell may be partly filled, and this calculation can't be relied on for which of its orbitals are filled.", "No hyperfine field is given, since at Np it usually comes mostly from the 5f electrons' orbital moment, which needs spin–orbit coupling.", "The remaining notes are on the crystal's structure and ground state.", "The spins lie 8.3 Å or more apart and hardly couple, so they would be paramagnetic at all but the lowest temperatures.", "The f electrons can settle in several states here, and a plain start needn't reach the lowest. So after a first relaxation and search of the magnetic orders, the DFT code searched for it, on coarse settings and with no symmetry imposed. The r²SCAN+rVV10 structure and order were then found again, starting from that search's orbitals. A lower state may still exist, as in a larger cell. The crystal isn't compared with competing phases, since their orbitals weren't searched in that way. The ground state wasn't run with spin–orbit coupling, since such a run can't be started from chosen orbitals here."]}, "run_times": {"this_property": ["r²SCAN+rVV10 single point with electric field gradients (30 atoms, 54 k-points, spin-polarised, 800 eV cutoff): 11 min on 32 vCPUs (Intel Xeon)."]}}